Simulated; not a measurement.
{"formula": "CaGa2Bi", "space_group": "P4/mmm", "property": "Bader charges", "method": {"name": "r²SCAN, with Bader's analysis of the density", "program": "our DFT code", "known_error": "In our tests on over 100 crystals, our DFT code's and VASP's mean charges of an element differed by 0.01 e in the median, and by about 0.3 e at most, in perchlorates, where our DFT code's match a calculation with all the electrons."}, "notes": ["A Bader charge is not an oxidation state: in a salt it's usually smaller, and in an alloy it also counts how the atoms share the space.", "Our own script averages the atoms' charges, and gives any maximum of the density on a bond between two like atoms of a non-metal or metalloid to those atoms.", "Electrons between the atoms, as in an electride, count as an atom's unless the density has a maximum there.", "The values leave out spin–orbit coupling."], "structure": {"cell": {"a": 4.564, "c": 4.646}, "sites": [["Ca", "1a", 0, 0, 0], ["Ga", "2e", 0, 0.5, 0.5], ["Bi", "1c", 0.5, 0.5, 0]], "relaxed_in": "r²SCAN", "starting_structure": "a calculated one from the Alexandria database"}, "values": {"mean_charges_e": {"Ca": 1.34, "Ga": -0.3, "Bi": -0.73}, "mean_basin_volumes_Å3": {"Ca": 14.1, "Ga": 24.4, "Bi": 33.8}}, "ground_state": {"method": "r²SCAN", "program": "our DFT code", "energy_above_hull_meV_per_atom": 187, "magnetic_order": "none"}, "run_times": {"this_property": ["Our DFT code, r²SCAN single point with Bader charges (4 atoms, 2,178 k-points): 11 s on 4 vCPUs (AMD EPYC)."]}}